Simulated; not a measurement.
{"formula": "KPuP2S7", "space_group": "P2_1/c", "property": "magnetic ordering temperature, exchange couplings and magnons", "method": {"name": "r²SCAN fit to collinear orders' energies, with a classical Monte Carlo", "program": "The DFT code and UppASD 6.0.2", "known_error": "Our tests had too few crystals with such spins to give its error."}, "notes": ["These values belong to the calculated collinear order, which may well not be the real one, and another order would have others.", "The couplings are from the energies of collinear orders, with the relaxed crystal held. 13 runs were made, in cells of up to 88 atoms. The k-meshes have 12 to 24 points.", "The Curie–Weiss temperature is much rougher than an ordering temperature, and can have the wrong sign where couplings compete.", "With the same couplings, quantum spins S would have mean-field and Curie–Weiss temperatures (S + 1)/S times as large as these classical ones.", "The remaining notes are on the crystal's structure and ground state.", "A partly filled 5f shell has several states in r²SCAN, and a calculation can end in one that is up to 0.1 eV per atom above the lowest, with another gap and another ranking of the magnetic orders.", "r²SCAN puts the filled 5f levels of plutonium too high and the empty ones too low, so the real gap may be much wider than r²SCAN's.", "With spin–orbit coupling a gap in r²SCAN is usually too narrow, so it needn't be nearer the real one than the gap without.", "r²SCAN can choose the wrong magnetic order, or give one to a crystal that really has none."], "caution": "Some of these results are doubtful; see the notes after them.", "values": {"curie_temperature_K": null}, "structure": {"cell": {"a": 9.789, "b": 12.351, "c": 9.064, "beta": 90.4}, "sites": [["K", "4e", 0.1003, 0.1938, 0.1317], ["Pu", "4e", 0.3591, 0.6408, 0.6099], ["P", "4e", 0.2269, 0.6014, 0.9784], ["P", "4e", 0.3117, 0.0385, 0.804], ["S", "4e", 0.132, 0.7084, 0.1105], ["S", "4e", 0.1344, 0.5554, 0.7901], ["S", "4e", 0.1642, 0.5222, 0.4337], ["S", "4e", 0.2483, 0.0537, 0.5802], ["S", "4e", 0.3497, 0.1957, 0.8526], ["S", "4e", 0.4114, 0.6664, 0.929], ["S", "4e", 0.4796, 0.5571, 0.3227]], "relaxed_in": "r²SCAN", "starting_structure": "a measured one from the Crystallography Open Database"}, "ground_state": {"method": "r²SCAN", "program": "dft", "energy_above_hull_meV_per_atom": 0, "magnetic_order": "ferromagnetic", "kind_of_order_is_decided_in_this_method": false}, "notes_on_the_results": {"notes": ["Because of the f moments of Pu, none of the figures below is given as a value.", "They are fitted to E = −Σ J e·e over pairs of unit vectors, so a positive J favours parallel spins. There are 6 couplings, out to 9.1 Å, which take in those of longer bonds. Of the couplings, 1 is too small to tell from none, and taken as none. The fit misses the energies by 0.01 meV per spin, where those energies span 4.3 meV per spin. The spins are Pu 5.0 μB, by the orders' net moments. Spin–orbit coupling is left out, and the functional describes the f moments of Pu badly, so what follows may be far from the truth.", "The chief couplings in meV, each with the first atom's number of such neighbours: Pu–Pu +2.22 (1 at 4.87 Å), +1.01 (2 at 5.27 Å), +0.09 (2 at 7.22 Å), +0.08 (1 at 8.33 Å), +0.03 (2 at 9.06 Å).", "All of one atom's couplings add up to: Pu +4.55 meV.", "In the model this order is stable against every small turn, so no spiral, canting or other order lies lower.", "In a classical Monte Carlo (UppASD) it orders at 6.0 K, against 18 K in mean field. In one direction its order has next to no stiffness, since its layers or chains are hardly coupled or since couplings cancel, and a lone layer or chain of such spins never quite orders. So the Monte Carlo's figure is only an estimate: the temperature at which the order spreads across the finite sample that was simulated, or across one of its layers. Whether and where the real crystal orders would depend on its anisotropy and on quantum fluctuations, which are left out. The Curie–Weiss temperature is +18 K for these classical spins.", "Magnons, by UppASD's linear spin-wave theory without anisotropy: their band is 3.5 meV wide, and some spins twist almost freely, at least in one direction, so no stiffness is given for the long waves.", "The remaining notes are on the crystal's structure and ground state.", "The ground state's moments on plutonium are the spins alone, without the orbital moments that spin–orbit coupling brings. The real moments on plutonium, and their order, may be quite different, or they may vanish.", "The magnetic order is undecided, since the lowest states are too close to rank with confidence.", "The ground state's band edges weren't searched for again with spin–orbit coupling, so its gap with that may be too wide."]}, "run_times": {"this_property": ["r²SCAN single point, 13 runs (spin-polarised): from 1.8 min (44 atoms, 24 k-points) to 6.2 min (88 atoms, 12 k-points) on 16 vCPUs (AMD EPYC), summing to 54 min.", "UppASD, classical Heisenberg Monte Carlo temperature scan with the model's ground state and spin waves (4 spins and 16 couplings per cell, supercells of some thousands of spins): 36 s on 16 vCPUs (AMD EPYC).", "Together these used 15 vCPU-hours."]}}